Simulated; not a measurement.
{"formula": "TlBiS2", "space_group": "R-3m", "property": "relaxed structure and ground state", "method": {"name": "rVV10", "program": "VASP 6.6.1", "in_general": "The crystal is relaxed with density functional theory in VASP, a plane-wave PAW code, using rVV10, a nonlocal van der Waals functional, with spin. DFT starts from a learned potential's guess (PET-MAD or PET-OMat) where that lies near the starting structure, and from the starting structure too where the guess goes far. A few collinear magnetic orders are tried wherever a moment survives, and the relaxation keeps the starting symmetry unless such an order lowers it. All this is at 0 K, for perfectly ordered crystals, without zero-point energy, spin–orbit coupling or a Hubbard U. VASP gives the energies, forces and stresses, and our own optimiser moves the atoms and the cell, with the stress corrected for the finite cutoff.", "caveats": ["Spin–orbit coupling, which is left out, may narrow or close this gap. In our tests on 266 insulators with bismuth, pooled over methods from PBE and r²SCAN to hybrids and G₀W₀, it took 0.45 eV off the gap in the median, and up to 1.7."]}, "structure": {"cell": {"a": 4.175, "c": 22.188}, "sites": [["Tl", "3a", 0, 0, 0], ["Bi", "3b", 0, 0, 0.5], ["S", "6c", 0, 0, 0.2383]], "relaxed_in": "rVV10", "starting_structure": "a measured one from the Crystallography Open Database", "before_relaxation": {"space_group": "R-3m", "cell": {"a": 4.104, "c": 21.872}, "sites": [["Tl", "3a", 0, 0, 0], ["Bi", "3b", 0, 0, 0.5], ["S", "6c", 0, 0, 0.2376]]}}, "values": {"volume_Å3_per_atom": 27.92, "density_g_per_cm3": 7.1, "formation_energy_eV_per_atom": -0.484, "band_gap_eV": 0.34, "least_direct_gap_eV": 0.34, "magnetic_order": "none"}, "measured": ["Measured at 295 K: a = 4.104 Å and c = 21.872 Å (Teske and Bensch, Acta Crystallographica E, 2006; COD 2209681). The relaxed volume is 5.0% larger. In the measured cell, the relaxed fractional coordinates put every atom within 0.02 Å of its measured place."], "notes_on_the_results": {"notes": ["Relaxed TlBiS₂: space group R-3m, 4 atoms in the primitive cell, 27.92 Å³ per atom, 7.10 g/cm³", "Neighbours: Tl has 6 S at 3.20 Å [TlS₆ octahedron, angles 81 to 99°]. Bi has 6 S at 2.89 Å [BiS₆ octahedron]. S has 3 Bi at 2.89 Å and 3 Tl at 3.20 Å.", "Formation energy: −0.484 eV per atom, from hcp Tl (space group P6_3/mmc), rhombohedral Bi (space group R-3m) and orthorhombic S₈ (space group Fddd).", "Magnetism: no moments survive from a start with parallel spins.", "Band gap (rVV10): 0.34 eV, direct, at Γ. Spin–orbit coupling, which is left out, may narrow or close this gap. In our tests on 266 insulators with bismuth, pooled over methods from PBE and r²SCAN to hybrids and G₀W₀, it took 0.45 eV off the gap in the median, and up to 1.7."]}, "run_times": {"this_calculation": ["VASP, rVV10 single point (4 atoms, 49 k-points, spin-polarised, light settings): 15 s on 16 vCPUs (Intel Xeon).", "The learned potential PET-OMat, finite-difference Hessian to precondition DFT's relaxation, 2 runs (4 atoms): 7 to 8 s each on 4 vCPUs (Intel Xeon).", "VASP, rVV10 relaxation, 2 runs (4 atoms, 3 steps): 88 s (100 k-points) and 1.8 min (196 k-points) on 16 vCPUs (AMD EPYC).", "VASP, rVV10 single point with band energies (4 atoms, 196 k-points, bands at 164 k-points): 79 s on 16 vCPUs (AMD EPYC).", "Together these used 78 vCPU-minutes."]}}